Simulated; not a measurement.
{"formula": "Y2Ni2Se", "space_group": "R-3m", "property": "plasma frequency and Fermi velocity", "method": {"name": "r²SCAN", "program": "The DFT code and BoltzTraP2 26.3.1", "known_error": "In our tests on 28 metals, its plasma frequencies missed the measured ones by 13% in the median and were mostly too high, most of all in the magnets Fe and FeSn, at 1.7 and 2.6 times the measured."}, "notes": ["BoltzTraP2 interpolated the bands from 12604 irreducible k-points. The sums over the Fermi surface are at 300 K, without spin–orbit coupling. The plasma frequency is Drude's, unscreened. All electrons are taken to have one mean free path λ, which isn't calculated. Correlations that make electrons heavier are left out.", "These are the figures of the magnetic order that is given, and can change much with that order."], "caution": "The crystal's structure or ground state is in some doubt; see the notes after the results.", "structure": {"cell": {"a": 3.935, "c": 22.666}, "sites": [["Y", "6c", 0, 0, 0.4176], ["Ni", "6c", 0, 0, 0.1694], ["Se", "3a", 0, 0, 0]], "relaxed_in": "r²SCAN", "starting_structure": "a calculated one from the Alexandria database"}, "values": {"plasma_frequency_eV": 2.79, "rms_fermi_velocity_1e5_m_per_s": 3.25, "resistivity_times_mean_free_path_1e-16_ohm_m2": 26.0, "lowest_plasma_frequency_eV": 2.13, "highest_plasma_frequency_eV": 3.06, "resistivity_times_mean_free_path_along_best_axis_1e-16_ohm_m2": 22.1, "resistivity_times_mean_free_path_along_worst_axis_1e-16_ohm_m2": 40.1}, "ground_state": {"method": "r²SCAN", "program": "dft", "energy_above_hull_meV_per_atom": 0, "magnetic_order": "antiferromagnetic", "kind_of_order_is_decided_in_this_method": false}, "notes_on_the_results": {"notes": ["The plasma frequency is 3.06 eV in the ab plane and 2.13 along c, with a root mean square of 2.79. On their own k-mesh, these sums have 0.57 states per eV and atom at the Fermi level.", "The resistivity times λ is 22.1 × 10⁻¹⁶ Ω m² in the ab plane and 40.1 along c, with a harmonic mean of 26.0.", "The remaining notes are on the crystal's structure and ground state.", "The magnetic order is undecided, since the lowest states are too close to rank with confidence. DFT often gives a metal weak moments that the real one lacks, so this one's may not be real."]}, "run_times": {"this_property": ["r²SCAN single point with band energies, 46 runs (10 atoms, 675 k-points, spin-polarised): from 20 s (bands at 40 k-points) to 63 s (bands at 600 k-points) on 16 vCPUs (AMD EPYC), summing to 33 min.", "BoltzTraP2, band interpolation and Boltzmann transport, 5 runs (10 atoms, 12 bands): from 5 s (40 irreducible k-points) to 41 s (2,041 irreducible k-points) on 4 vCPUs (AMD EPYC), summing to 64 s.", "BoltzTraP2, band interpolation and Boltzmann transport, 2 runs (10 atoms, 12 bands): 2.2 min (6,000 irreducible k-points) and 12 min (12,604 irreducible k-points) on 32 vCPUs (Intel Xeon).", "Together these used 16 vCPU-hours."]}}